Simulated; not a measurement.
{"formula": "Mg3Au4Ga2", "space_group": "C2/m", "property": "optical response and colour of a metal", "method": {"name": "r²SCAN", "program": "dft", "known_error": "In our tests on 21 metals, its reflectance near 633 nm missed the measured one by 4 percentage points in the median, but by 19 to 28 in copper, TiN and AuAl₂, and in an earlier test by 38 in VN."}, "notes": ["The spectrum is that of independent particles, without local fields or spin–orbit coupling. The free electrons' damping isn't calculated, but taken as 0.1 eV. The transitions between bands are smeared by 0.1 eV, and their lifetimes, which would smooth peaks and dips, are left out.", "A reflectance is a flat surface's at normal incidence, and the colour is that of its mirror reflection in daylight. They and ε are means over polarisations. The film is free-standing and has that mean ε, and the sunlight is AM1.5G. The sphere is far smaller than the wavelength, and a value for a range is a mean over photon energy.", "r²SCAN puts the filled d bands of Au too high, so any transitions from them begin too low, in a true metal by some tenths of an eV.", "The lowest plasmon is taken as the first energy at which ε₁ rises through zero with an ε₂ under 2, or under 5 if that zero is sharp. The strongest peak of energy loss can lie far higher. Over 8 eV ε₁ often grazes zero, so the plasmon can be many eV wide, and another zero could have counted. Its energy hasn't been tested against measurement."], "structure": {"cell": {"a": 7.97, "b": 4.571, "c": 9.114, "beta": 101.89}, "sites": [["Mg", "2a", 0, 0, 0], ["Mg", "4i", 0.3861, 0, 0.2218], ["Au", "4i", 0.075, 0, 0.3317], ["Au", "4i", 0.3086, 0, 0.9084], ["Ga", "4i", 0.2418, 0, 0.6069]], "relaxed_in": "r²SCAN", "starting_structure": "a calculated one from the Alexandria database"}, "values": {"unscreened_plasma_energy_of_free_electrons_eV": 6.78, "least_unscreened_plasma_energy_over_polarisations_eV": 6.61, "polarisation_of_plasmon_and_onset": "none, as they are those of the mean ε", "lowest_plasmon_eV": 9.87, "interband_onset_eV": null, "reflectance_percent": {"450 nm": 70, "550 nm": 69, "633 nm": 72, "650 nm": 72}, "permittivity_at_633_nm": {"ε1": -17, "ε2": 20}, "interband_ε2": {"0.5 eV": 75, "0.75 eV": 54, "1 eV": 46, "1.25 eV": 32, "1.5 eV": 26, "2 eV": 18, "3 eV": 9.4, "5 eV": 3.0}, "plasmonic_quality_−ε1/ε2_at_633_nm": 0.86, "colour_CIELAB": {"L*": 87, "a*": 1, "b*": 0, "C*": 1}, "sunlight_absorbed_by_an_opaque_piece_percent": 25, "daylight_through_a_10_nm_film_percent": 21, "width_of_hyperbolic_range_eV": 0.0, "absorption_of_a_small_sphere_in_water_um2_per_um3": {"400 to 700 nm": 13, "700 to 1350 nm": 3.2}, "mean_interband_ε2_from_800_to_2500_nm": 45}, "ground_state": {"method": "r²SCAN", "program": "dft", "energy_above_hull_meV_per_atom": 33, "magnetic_order": "none"}, "notes_on_the_results": {"notes": ["The free electrons' plasma energy is 6.78 eV (7.0 at 50° from c, 6.7 along b and 6.6 at 38° from a). With the transitions between bands, the lowest plasmon lies at 9.87 eV, where the mean ε₁ rises through zero and ε₂, with the free electrons' part, is 1.7.", "The mean ε₂ of the transitions between bands is already over 1 at 0.3 eV, the lowest energy that is looked at, so no onset is given. A clear window, in which it stays under 1 just above the plasmon, is looked for only where the plasmon lies under 5 eV.", "At 633 nm, by axis, ε is −27 + 22i nearly perpendicular to the ab plane, −13 + 21i along b and −11 + 16i at 6° from a. Depending on the polarisation, the reflectance runs from 66 to 80%, a contrast of 14 points.", "Between 0.5 and 5 eV, a small sphere of it in water absorbs with its most prominent peak at 4.71 eV, where its cross-section for each volume is 169 μm² per μm³ and ε is −3.2 + 2.4i for the polarisation that absorbs most. The sphere's plasmon needs ε₁ near −3.5 and a small ε₂."]}, "run_times": {"this_property": ["r²SCAN single point with independent-particle optics (9 atoms, 384 k-points, 192-point k-mesh for the optics, 116 bands, k·p interpolation between the k-points): 3.0 min on 4 vCPUs (AMD EPYC)."]}}